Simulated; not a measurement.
{"formula": "Ag5Co3F12", "space_group": "P-62m", "property": "electric field gradients and quadrupole couplings", "method": {"name": "r²SCAN+U (U = 2.3 eV on Co)", "program": "dft", "known_error": "In our tests on 74 crystals, none a known magnet or with a U, 83 quadrupole couplings lay typically 10% from the measured ones, but small ones can be far off, and in four salts with nearly degenerate d orbitals Fe's Mössbauer splittings were mostly 1.6 to 3 times too large."}, "notes": ["The gradients are for atoms at rest. Vzz is the tensor's principal value of largest size. A coupling is the size of eQVzz/h, for the isotope's tabulated quadrupole moment Q (Stone, IAEA, INDC(NDS)-0833, 2021). A site's number counts its element's sites in the structure's order.", "The remaining notes are on the crystal's structure and ground state.", "r²SCAN+U can choose the wrong magnetic order, or give one to a crystal that really has none."], "caution": "Some of these results are doubtful; see the notes after them.", "structure": {"cell": {"a": 9.888, "c": 3.153}, "sites": [["Ag", "2c", "1/3", "2/3", 0], ["Ag", "3f", 0.2783, 0, 0], ["Co", "3g", 0.658, 0, 0.5], ["F", "3f", 0.5292, 0, 0], ["F", "3f", 0.7923, 0, 0], ["F", "6k", 0.2174, 0.4455, 0.5]], "relaxed_in": "r²SCAN+U (U = 2.3 eV on Co)", "starting_structure": "a calculated one from the Alexandria database"}, "values": {"sites": {"Ag1": {"Vzz_1e21_V_per_m2": 0.64, "asymmetry": 0.47}, "Ag2": {"Vzz_1e21_V_per_m2": 7.05, "asymmetry": 0.12}, "Co": {"Vzz_1e21_V_per_m2": -8.37, "asymmetry": 0.94, "isotope": "59Co", "quadrupole_coupling_size_MHz": 85.0, "highest_NQR_line_MHz": 16.5}, "F1": {"Vzz_1e21_V_per_m2": -4.46, "asymmetry": 0.51}, "F2": {"Vzz_1e21_V_per_m2": 2.06, "asymmetry": 0.58}, "F3": {"Vzz_1e21_V_per_m2": 2.18, "asymmetry": 0.95}}}, "ground_state": {"method": "r²SCAN+U", "program": "dft", "energy_above_hull_meV_per_atom": 11, "magnetic_order": "ferromagnetic", "kind_of_order_is_decided_in_this_method": false}, "notes_on_the_results": {"notes": ["By Löwdin's projections, Co's d orbitals hold 7.06 electrons, and dxy + dx²−y² − (dxz + dyz)/2 − dz² is −0.30, with z along the axis of Vzz. These counts move charge from anions to cations, so they compare only between sites with like neighbours, and to about 0.03 electron. A positive imbalance makes Vzz more positive, but uneven p orbitals, which aren't counted, often outweigh it.", "At Ag1, Ag2, F1, F2 and F3, a coarser mesh of k-points may change the gradient by up to a quarter, or by 0.04 × 10²¹ V/m² where it is small.", "The gradients are those of the magnetic state, whose order, uneven filling of the orbitals or slight distortion can give a site a gradient or an asymmetry that the structure's symmetry forbids. Where it makes a site's atoms differ, the largest is given. Vzz runs from +0.58 to +0.64 at Ag1, from +6.77 to +7.05 at Ag2 and from −2.12 to +2.18 at F3. An NQR line leaves out the hyperfine field of that order, which would split it.", "Where the asymmetry is near 1, Vzz's sign and axis say little.", "The remaining notes are on the crystal's structure and ground state.", "The magnetic order is undecided, since the lowest states are too close to rank with confidence.", "The electrons with a U may settle in several states, and this is the lowest that a search found in this cell.", "The crystal comes out as a metal with its U, which suits insulators: a U favours moments, and an order of charges or orbitals that would open a gap can be missed."]}, "run_times": {"this_property": ["r²SCAN+U single point with electric field gradients, 2 runs (20 atoms, spin-polarised): 2.5 min (330 k-points) and 5.8 min (704 k-points) on 16 vCPUs (AMD EPYC).", "r²SCAN+U single point (20 atoms, 400 k-points, spin-polarised): 3.7 min on 16 vCPUs (AMD EPYC).", "Together these used 3.2 vCPU-hours."]}}